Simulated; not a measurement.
{"formula": "KNaBeI4", "space_group": "P2_1/m", "property": "orbital make-up of the electronic states", "method": {"name": "r²SCAN+rVV10, with Löwdin's projections of the states", "program": "our DFT code", "known_error": "In our tests on 61 crystals, our DFT code and VASP agreed within 0.05 eV on a centre and 1 point on a share nine times in ten, but another choice of orbitals often changes a share by 10 to 60% of itself, and typically moves a centre by 0.1 eV, or by 0.3 for an early metal's d and 0.7 for a metal's p."}, "notes": ["Our DFT code projects the states on free atoms' orbitals, made orthogonal by Löwdin's method, and our own script averages over energy, so counts and shares are approximate.", "A shell's centre is the mean energy of the middle 80% of its filled states, over all its element's atoms, and its marks are the means around their 10% and 90% points. Its count includes its share of the bonds, so a formally empty shell has one too.", "Energies are from the valence-band top, and states are counted down to −17 eV. A shell may have gaps between its marks, so its centre is a mean and needn't be a level. Weight in a distant band can pull a mark far out, and the centre too.", "The shares of the highest filled and the lowest empty state are means over any states that are degenerate with them. Those within 0.3 eV can differ, since a flatter band nearby can outweigh that state.", "These states are calculated without spin–orbit coupling, which would split I 5p.", "The remaining notes are on the crystal's structure and ground state.", "The gap of a halide in r²SCAN+rVV10 is typically 25 to 35% too narrow, by our tests.", "With spin–orbit coupling a gap in r²SCAN+rVV10 is usually too narrow, so it needn't be nearer the real one than the gap without."], "caution": "Some of these results are doubtful; see the notes after them.", "structure": {"cell": {"a": 7.317, "b": 7.816, "c": 9.131, "beta": 107.72}, "sites": [["K", "2e", 0.2489, 0.25, 0.438], ["Na", "2e", 0.2688, 0.25, 0.9437], ["Be", "2e", 0.7165, 0.25, 0.8137], ["I", "2e", 0.9048, 0.25, 0.6353], ["I", "2e", 0.918, 0.25, 0.0762], ["I", "4f", 0.4961, 0.504, 0.2347]], "relaxed_in": "r²SCAN+rVV10", "starting_structure": "a calculated one from the Alexandria database"}, "values": {"filled_shells": {"K 3p": {"electrons_per_atom": 6.0, "centre_eV": -13.13, "lower_mark_eV": -13.2, "upper_mark_eV": -13.0}, "I 5p": {"electrons_per_atom": 5.4, "centre_eV": -1.43, "lower_mark_eV": -3.1, "upper_mark_eV": -0.4}}, "shares_within_0.3_eV_of_the_valence_band_top_percent": {"I 5p": 99, "the rest": 1}, "shares_within_0.3_eV_of_the_conduction_band_bottom_percent": {"I 5p": 8, "the rest": 92}, "shares_of_the_highest_filled_state_percent": {"I 5p": 99, "the rest": 1}, "shares_of_the_lowest_empty_state_percent": {"I 5p": 1, "the rest": 99}}, "ground_state": {"method": "r²SCAN+rVV10", "program": "our DFT code", "energy_above_hull_meV_per_atom": 15, "magnetic_order": "none"}, "notes_on_the_results": {"notes": ["The highest energy at which K 3p holds most of the states is −13.06 eV, and the next band begins 0.75 eV above that.", "The rest of the states lies in shells that aren't named, such as most elements' outer s, or in no orbital, as between the atoms. At the conduction-band bottom it is so large that the named shells are a poor description. Most metals' empty p shells aren't projected on, so their neighbours' counts and shares take in part of that weight."]}, "run_times": {"this_property": ["Our DFT code, r²SCAN+rVV10 single point with density of states (14 atoms, 48 k-points, 392-point k-mesh for the density of states): 62 s on 16 vCPUs (Intel Xeon)."]}}